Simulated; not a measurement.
{"formula": "Ca2B6O11", "space_group": "P2_1/c", "property": "band gap", "method": {"name": "HSE06, without phonons or spin–orbit coupling, but for the values that name the coupling", "program": "dft"}, "notes": ["Coordinates of k are in the reciprocal axes of the conventional cell."], "structure": {"cell": {"a": 8.568, "b": 10.724, "c": 8.631, "beta": 111.31}, "sites": [["Ca", "4e", 0.0251, 0.0085, 0.2814], ["Ca", "4e", 0.4157, 0.1615, 0.6406], ["B", "4e", 0.0092, 0.2495, 0.9881], ["B", "4e", 0.196, 0.237, 0.3073], ["B", "4e", 0.24, 0.6157, 0.6212], ["B", "4e", 0.2852, 0.6554, 0.1006], ["B", "4e", 0.287, 0.0635, 0.9599], ["B", "4e", 0.4163, 0.08, 0.267], ["O", "4e", 0.0709, 0.1988, 0.1543], ["O", "4e", 0.0803, 0.6527, 0.6261], ["O", "4e", 0.1142, 0.6351, 0.0287], ["O", "4e", 0.1437, 0.195, 0.4448], ["O", "4e", 0.2199, 0.5506, 0.463], ["O", "4e", 0.2239, 0.1241, 0.8075], ["O", "4e", 0.326, 0.5352, 0.7647], ["O", "4e", 0.3458, 0.7264, 0.6376], ["O", "4e", 0.362, 0.1803, 0.3462], ["O", "4e", 0.3983, 0.5582, 0.1378], ["O", "4e", 0.3997, 0.1189, 0.0959]], "relaxed_in": "r²SCAN", "starting_structure": "a calculated one from the Materials Project"}, "values": {"band_gap_eV": 7.52, "gap_type": "indirect", "valence_top_at": "zone-boundary point k = (0.5, 0, 0)", "conduction_bottom_at": "Γ", "least_direct_gap_eV": 7.56, "least_direct_gap_at": "Γ", "band_gap_with_spin_orbit_eV": 7.52}, "ground_state": {"method": "r²SCAN", "program": "dft", "energy_above_hull_meV_per_atom": 0, "band_gap_eV": 6.31, "magnetic_order": "none"}, "notes_on_the_results": {"notes": ["Spin–orbit coupling doesn't change the gap in r²SCAN on this structure, and so is taken not to change HSE06's."], "on_the_method": {"known_error": "In our tests on 19 crystals other than halides to which it gave over 6 eV, HSE06 missed the measured gap, mostly an edge of absorption, by 0.65 eV on average, and was usually too narrow."}}, "run_times": {"this_property": ["HSE06 single point with band energies (76 atoms, 8 k-points, bands at 4 k-points): 64 s on 32 vCPUs (AMD EPYC).", "r²SCAN+SOC single point with band energies (76 atoms, 16 k-points, with a search for the band edges over many further k-points): 87 s on 16 vCPUs (AMD EPYC).", "Together these used 57 vCPU-minutes.", "Of these, the runs added for a study of the band edges with spin–orbit coupling (methods run: r²SCAN+SOC) used 23 vCPU-minutes.", "A calculation may also rest on runs that weren't added for it."]}}